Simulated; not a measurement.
{"formula": "Pb2HgO2(SO4)", "space_group": "P-1", "property": "orbital make-up of the electronic states", "method": {"name": "r²SCAN+rVV10, with Löwdin's projections of the states", "program": "our DFT code", "known_error": "In our tests on 61 crystals, our DFT code and VASP agreed within 0.05 eV on a centre and 1 point on a share nine times in ten, but another choice of orbitals often changes a share by 10 to 60% of itself, and typically moves a centre by 0.1 eV, or by 0.3 for an early metal's d and 0.7 for a metal's p."}, "notes": ["Our DFT code projects the states on free atoms' orbitals, made orthogonal by Löwdin's method, and our own script averages over energy, so counts and shares are approximate.", "A shell's centre is the mean energy of the middle 80% of its filled states, over all its element's atoms, and its marks are the means around their 10% and 90% points. Its count includes its share of the bonds, so a formally empty shell has one too.", "What a shell has below the lowest energy that is counted, as in the 2s bands of N, O and F, is left out, so its count can be short.", "Energies are from the valence-band top, and states are counted down to −12 eV, or −17 for Pb 6s and Hg 5d. A shell may have gaps between its marks, so its centre is a mean and needn't be a level. Weight in a distant band can pull a mark far out, and the centre too.", "The shares of the highest filled and the lowest empty state are means over any states that are degenerate with them. Those within 0.3 eV can differ, since a flatter band nearby can outweigh that state.", "The rest of the states lies in shells that aren't named, such as most elements' outer s, or in no orbital, as between the atoms. Most metals' empty p shells aren't projected on, so their neighbours' counts and shares take in part of that weight.", "These states are calculated without spin–orbit coupling, which would split Hg 5d and Pb 6p.", "The remaining notes are on the crystal's structure and ground state.", "The gap in r²SCAN+rVV10 is typically 20 to 30% too narrow, by our tests."], "caution": "The crystal's structure or ground state is in some doubt; see the notes after the results.", "structure": {"cell": {"a": 6.449, "b": 7.037, "c": 7.637, "alpha": 98.6, "beta": 91.23, "gamma": 110.35}, "sites": [["Pb", "2i", 0.1817, 0.2541, 0.4243], ["Pb", "2i", 0.208, 0.2635, 0.8937], ["Hg", "2i", 0.3207, 0.7905, 0.3424], ["S", "2i", 0.2992, 0.7433, 0.8259], ["O", "2i", 0.0631, 0.8902, 0.3571], ["O", "2i", 0.1332, 0.5532, 0.7224], ["O", "2i", 0.1914, 0.8966, 0.8754], ["O", "2i", 0.3783, 0.688, -0.0111], ["O", "2i", 0.417, 0.2991, 0.6636], ["O", "2i", 0.5121, 0.1718, 0.2808]], "relaxed_in": "r²SCAN+rVV10", "starting_structure": "a calculated one from the Open Quantum Materials Database"}, "values": {"filled_shells": {"Pb 6s": {"electrons_per_atom": 1.8, "centre_eV": -5.34, "lower_mark_eV": -8.0, "upper_mark_eV": -0.7}, "Pb 6p": {"electrons_per_atom": 1.0, "centre_eV": -3.09, "lower_mark_eV": -7.4, "upper_mark_eV": -0.5}, "Hg 5d": {"electrons_per_atom": 9.7, "centre_eV": -5.52, "lower_mark_eV": -6.7, "upper_mark_eV": -3.5}, "S 3p": {"electrons_per_atom": 1.2, "centre_eV": -6.8, "lower_mark_eV": -7.8, "upper_mark_eV": -4.5}, "O 2p": {"electrons_per_atom": 4.9, "centre_eV": -3.19, "lower_mark_eV": -7.3, "upper_mark_eV": -0.9}}, "shares_within_0.3_eV_of_the_valence_band_top_percent": {"O 2p": 63, "Pb 6s": 19, "Pb 6p": 12, "Hg 5d": 3, "the rest": 2}, "shares_within_0.3_eV_of_the_conduction_band_bottom_percent": {"Pb 6p": 42, "O 2p": 16, "Hg 5d": 6, "S 3p": 1, "Pb 6s": 1, "the rest": 36}, "shares_of_the_highest_filled_state_percent": {"O 2p": 63, "Pb 6s": 20, "Pb 6p": 11, "Hg 5d": 4, "the rest": 2}, "shares_of_the_lowest_empty_state_percent": {"Pb 6p": 43, "O 2p": 15, "Hg 5d": 6, "S 3p": 1, "the rest": 36}}, "ground_state": {"method": "r²SCAN+rVV10", "program": "our DFT code", "energy_above_hull_meV_per_atom": 0, "magnetic_order": "none"}, "notes_on_the_results": {"notes": ["The remaining notes are on the crystal's structure and ground state.", "The crystal's relaxation moved far from the starting structure."]}, "run_times": {"this_property": ["Our DFT code, r²SCAN+rVV10 single point with density of states (20 atoms, 4×4×4 k-mesh, 648-point k-mesh for the density of states): 42 s on 16 vCPUs (AMD EPYC)."]}}